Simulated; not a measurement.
{"series": "Loss of OPh from MMe3(OPh) as a radical, in the gas", "what_changes": "the central atom, M", "about": "These values are gathered from the members' own records, and the series may have further members that aren't given here. A pair of members is compared in the methods that have both. The methods disagree on it if two put it in opposite orders, each by more than any stated margin, and it's otherwise too close to tell if one is within that margin. Signs are counted likewise. A percentage is null where the mean size is within the margin. Agreement between methods doesn't show that they're right.", "quantities": [{"quantity": "the reaction's enthalpy at 298 K, in kJ/mol", "methods_and_checks": ["Single points, in Gaussian bases, on PBE0-D3(BJ) structures, with shared vibrational and spin–orbit terms. CCSD(T) is in a triple-zeta basis, with MP2's correction to quadruple zeta. A member may never have been made. The check that follows covers only the members that are marked as within it. On 36 measured main-group bond enthalpies (nearly all to H, halogens or alkyls, and none of them to Ga or In), ωB97M-V is off by a mean of 10 kJ/mol (3.1%), and passes the marks that were set beforehand."], "members": [{"member": "SiMe3(OPh)", "ωB97M-V": 430.3, "PBE0-D3(BJ)": 400.4, "r²SCAN-D4": 392.9, "ωB97M(2)": 429.7, "CCSD(T)": 425.5}, {"member": "GeMe3(OPh)", "ωB97M-V": 328.7, "PBE0-D3(BJ)": 315.7, "r²SCAN-D4": 306.8, "ωB97M(2)": 338.8, "CCSD(T)": 336.3}, {"member": "SnMe3(OPh)", "ωB97M-V": 288.6, "PBE0-D3(BJ)": 276.7, "r²SCAN-D4": 269.3, "ωB97M(2)": 296.8, "CCSD(T)": 294.0}], "agreement": {"margin": 4.0, "all methods": {"on_each_member's_sign": {"agree": 3, "disagree": 0}, "on_each_pair's_order": {"agree": 3, "disagree": 0}}, "PBE0-D3(BJ) against ωB97M-V": {"on_each_member's_sign": {"agree": 3, "disagree": 0}, "on_each_pair's_order": {"agree": 3, "disagree": 0}, "mean_difference": -18.3, "mean_absolute_difference_as_percent_of_the_mean_size": 5.2, "mean_absolute_difference_in_changes_between_members_as_percent_of_their_mean_size": 12.7}, "r²SCAN-D4 against ωB97M-V": {"on_each_member's_sign": {"agree": 3, "disagree": 0}, "on_each_pair's_order": {"agree": 3, "disagree": 0}, "mean_difference": -26.2, "mean_absolute_difference_as_percent_of_the_mean_size": 7.5, "mean_absolute_difference_in_changes_between_members_as_percent_of_their_mean_size": 12.8}, "ωB97M(2) against ωB97M-V": {"on_each_member's_sign": {"agree": 3, "disagree": 0}, "on_each_pair's_order": {"agree": 3, "disagree": 0}, "mean_difference": 5.9, "mean_absolute_difference_as_percent_of_the_mean_size": 1.8, "mean_absolute_difference_in_changes_between_members_as_percent_of_their_mean_size": 7.6}, "CCSD(T) against ωB97M-V": {"on_each_member's_sign": {"agree": 3, "disagree": 0}, "on_each_pair's_order": {"agree": 3, "disagree": 0}, "mean_difference": 2.73, "mean_absolute_difference_as_percent_of_the_mean_size": 1.7, "mean_absolute_difference_in_changes_between_members_as_percent_of_their_mean_size": 8.8}}}, {"quantity": "the length of the bond that breaks, in Å", "methods_and_checks": ["Relaxed in PBE0-D3(BJ), in the DFT code. On 33 measured gas-phase bond lengths, PBE0-D3(BJ) is off by a mean of 0.009 Å (0.5%), and passes the marks that were set beforehand."], "members": [{"member": "SiMe3(OPh)", "PBE0-D3(BJ)": 1.671}, {"member": "GeMe3(OPh)", "PBE0-D3(BJ)": 1.813}, {"member": "SnMe3(OPh)", "PBE0-D3(BJ)": 2.008}]}]}